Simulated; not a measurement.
{"formula": "LiBO2", "space_group": "P2_1/c", "property": "relaxed structure and ground state", "method": {"name": "r²SCAN", "program": "ABINIT 10.8.3", "in_general": "The crystal is relaxed with density functional theory in ABINIT, a plane-wave PAW code, using r²SCAN, a meta-GGA functional, with spin. DFT starts from a learned potential's guess (PET-MAD or PET-OMat) where that lies near the starting structure, and from the starting structure too where the guess goes far. A few collinear magnetic orders are tried wherever a moment survives, and the relaxation keeps the starting symmetry unless such an order lowers it. All this is at 0 K, for perfectly ordered crystals, without zero-point energy, spin–orbit coupling, a Hubbard U or long-range dispersion forces. ABINIT's PAW files are the JTH set, which was made with PBE.", "caveats": ["With this program's PAW files, the formation energies of some oxides, nitrides and fluorides lay 0.04 to 0.07 eV per atom from another program's in tests."]}, "structure": {"cell": {"a": 5.827, "b": 4.357, "c": 6.413, "beta": 114.89}, "sites": [["Li", "4e", 0.066, 0.2129, 0.1547], ["B", "4e", 0.3751, 0.6762, 0.2273], ["O", "4e", 0.1443, 0.724, 0.6825], ["O", "4e", 0.4154, 0.1433, 0.7409]], "relaxed_in": "r²SCAN", "starting_structure": "a measured one from the Crystallography Open Database", "before_relaxation": {"space_group": "P2_1/c", "cell": {"a": 5.838, "b": 4.348, "c": 6.449, "beta": 115.12}, "sites": [["Li", "4e", 0.0678, 0.2131, 0.1563], ["B", "4e", 0.3767, 0.6735, 0.228], ["O", "4e", 0.1452, 0.7259, 0.6831], ["O", "4e", 0.4154, 0.145, 0.7408]]}}, "values": {"volume_Å3_per_atom": 9.23, "density_g_per_cm3": 2.24, "formation_energy_eV_per_atom": -2.538, "band_gap_eV": 6.25, "least_direct_gap_eV": 6.25, "magnetic_order": "none"}, "measured": ["Measured at an unlisted temperature: a = 5.838 Å, b = 4.348 Å, c = 6.449 Å and β = 115.12° (Zachariasen, Acta Crystallographica 17, 749, 1964; COD 2310701). The relaxed volume is 0.3% smaller. In the measured cell, the relaxed fractional coordinates put every atom within 0.02 Å of its measured place."], "notes_on_the_results": {"notes": ["Relaxed LiBO₂: space group P2_1/c, 16 atoms in the primitive cell, 9.23 Å³ per atom, 2.24 g/cm³", "Neighbours: Li has 5 O (4 at 1.93 to 1.99 and 1 at 2.49 Å). B has 3 O (1 at 1.32, 1 at 1.39 and 1 at 1.41 Å). O1 has 1 B at 1.32 Å and 4 Li (3 at 1.93 to 1.99 and 1 at 2.49 Å). O2 has 2 B at 1.39 and 1.41 Å (133° apart) and 1 Li at 1.97 Å. The shortest Li–Li distance is 2.59 Å and Li–B 2.61 Å.", "Formation energy: −2.538 eV per atom, from bcc Li (space group Im-3m), α-rhombohedral B (space group R-3m) and O₂ molecules.", "Magnetism: no moments survive from a start with parallel spins.", "Band gap (r²SCAN): 6.25 eV, direct, at Γ."]}, "run_times": {"this_calculation": ["ABINIT, r²SCAN single point, 2 runs (16 atoms): 2.2 min (36 k-points, spin-polarised, light settings) and 2.7 min (144 k-points) on 16 vCPUs (AMD EPYC).", "The learned potential PET-OMat, finite-difference Hessian to precondition DFT's relaxation (16 atoms): 9 s on 4 vCPUs (Intel Xeon).", "ABINIT, r²SCAN relaxation (16 atoms, 36 k-points, 3 steps): 3.2 min on 16 vCPUs (AMD EPYC).", "ABINIT, r²SCAN single point with band energies (16 atoms, 72 k-points, bands at 133 k-points): 2.7 min on 16 vCPUs (AMD EPYC).", "Together these used 2.9 vCPU-hours."]}}